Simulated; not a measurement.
{"formula": "TlPbBr3", "space_group": "R3c", "property": "spin–orbit splittings at the band edges", "method": {"name": "r²SCAN with spin–orbit coupling", "program": "dft", "known_error": "In our tests on 11 semiconductors with no atom heavier than tellurium, r²SCAN's split-off energies were typically 5% under the measured ones (in Carrier and Wei, arXiv:cond-mat/0403409), while its gaps are usually too narrow, and its spin splittings have had only one test against measurement (Sakano et al., arXiv:1205.3005)."}, "notes": ["The bands, and so the gap, were made self-consistent with spin–orbit coupling, with no atom moved.", "Coordinates of k are in the reciprocal axes of the conventional cell.", "The remaining notes are on the crystal's structure and ground state.", "Without spin–orbit coupling, the gap in r²SCAN+rVV10 of a halide of Tl or Pb is typically about 10% too narrow.", "With spin–orbit coupling a gap in r²SCAN+rVV10 is usually too narrow, so it needn't be nearer the real one than the gap without."], "caution": "Some of these results are doubtful; see the notes after them.", "values": {"r²SCAN_gap_without_the_coupling_eV": 3.02, "r²SCAN_gap_with_the_coupling_eV": 1.91, "valence_top_at": "near k = (0.02, 0.02, 0)", "conduction_bottom_at": "near k = (0.08, 0.02, 0)", "valence_spin_splitting_meV": 36, "valence_spin_splitting_coefficient_α_eV_Å": 0.58, "conduction_spin_splitting_meV": 260, "conduction_spin_splitting_coefficient_α_eV_Å": 1.7}, "structure": {"cell": {"a": 8.171, "c": 19.296}, "sites": [["Tl", "6a", 0, 0, 0], ["Pb", "6a", 0, 0, 0.2229], ["Br", "18b", 0.0734, 0.361, 0.2933]], "relaxed_in": "r²SCAN+rVV10", "starting_structure": "a calculated one from the Alexandria database"}, "ground_state": {"method": "r²SCAN+rVV10", "program": "dft", "energy_above_hull_meV_per_atom": 60, "magnetic_order": "none"}, "notes_on_the_results": {"notes": ["r²SCAN's gap with the coupling, 1.91 eV, is well under HSE06's, 3.34, which can make the spin splittings many times too large.", "Without the coupling, neither edge is a threefold level that lies clear of the other bands, so no split-off energy is given.", "Spins at the valence edge: the band's two branches lie 36 meV apart. The edge lies 0.032 Å⁻¹ from Γ, where time reversal makes them meet, and 9.1 meV higher than the band there. Near Γ they part by 2αk, with a linear coefficient α of 0.58 eV Å across [0 0 1] and next to nothing along it. The spins circle round the point at right angles to k, in Rashba's pattern. Their component along any one axis makes up at most 50% of their squared length, with each direction of k weighted by its splitting squared. Rashba's pattern makes up 100% of the spins' squared length, with the same weights.", "Spins at the conduction edge: the band's two branches lie 264 meV apart. The edge lies 0.085 Å⁻¹ from Γ, where time reversal makes them meet, and 69 meV lower than the band there. Near Γ they part by 2αk, with a linear coefficient α of 1.68 eV Å across [0 0 1] and next to nothing along it. The spins circle round the point at right angles to k, in Rashba's pattern. Their component along any one axis makes up at most 50% of their squared length, with each direction of k weighted by its splitting squared. Rashba's pattern makes up 100% of the spins' squared length, with the same weights.", "The remaining notes are on the crystal's structure and ground state.", "Another structure of this formula, one built by analogy in space group Cmcm, lies 43 meV per atom below the crystal."]}, "run_times": {"this_property": ["r²SCAN single point, 2 runs (10 atoms): 4 s (3×3×3 k-mesh) and 9 s (5×5×5 k-mesh) on 4 vCPUs.", "r²SCAN single point with band energies, 4 runs (10 atoms, 3×3×3 k-mesh): from 7 s (bands at 19 k-points) to 23 s (bands at 23 k-points) on 4 vCPUs, summing to 55 s.", "r²SCAN+SOC single point with band energies (10 atoms, 3×3×3 k-mesh, with a search for the band edges over many further k-points): 18 s on 16 vCPUs (AMD EPYC).", "Together these used 9.3 vCPU-minutes."]}}